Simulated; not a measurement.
{"formula": "Ga5P3Se3", "space_group": "Pmm2", "property": "point defect", "of": {"defect": "interstitial H"}, "method": {"name": "r²SCAN supercell at one k-point, searched from several starting structures in PBEsol, corrected for its size, and set against HSE06's band edges", "program": "VASP 6.6.1, with our DFT code for the band edges and the permittivity, and pydefect 0.10.1 for the correction", "known_error": "Hydrogen's levels were 0.07 eV from measured ones on average in eight semiconductors; formation energies were 0.5 eV off for Schottky and Frenkel pairs, nearly all in halides, and a like calculation of neutral oxygen vacancies was 0.8 eV off."}, "notes": ["Charges from +1 to −1 were calculated, in a supercell of 55 atoms whose images lie 9.5 Å apart. There, at one mean-value k-point, away from Γ, VASP relaxed 13 defect structures with PBEsol, and then, with r²SCAN, the best at each charge that the defect held. A relaxation stops, often at its first step in the second functional, once it is predicted to gain under 4 meV more in the first or 8 meV in the second, and that gain is counted. One that runs out of steps may have up to 50 meV left. The size correction (after Kumagai and Oba) uses a static permittivity of 10.4 to 11.9 by axis.", "H₂ is taken as no richer than at 1000 K and 1 bar, and all else is at 0 K.", "Only its likeliest places were calculated, so a lower one may have been missed. Only the nearest neighbours are listed, so longer bonds may be left out."], "structure": {"cell": {"a": 3.86, "b": 11.578, "c": 5.509}, "sites": [["Ga", "1a", 0, 0, 0], ["Ga", "2g", 0, 0.3365, 0.0084], ["Ga", "2h", 0.5, 0.1632, 0.4969], ["P", "1c", 0.5, 0, 0.7516], ["P", "2g", 0, 0.1667, 0.2493], ["Se", "1b", 0, 0.5, 0.2591], ["Se", "2h", 0.5, 0.3412, 0.7306]], "relaxed_in": "r²SCAN", "starting_structure": "a calculated one, made by putting other elements into a structure from the Materials Project or the Crystallography Open Database and relaxing it with the learned potential PET-OMat"}, "values": {"host_band_gap_eV": 1.59, "stable_charges": [1, -1], "transition_levels": [{"charges": "+1/-1", "above_valence_band_eV": 1.25, "below_conduction_band_eV": 0.34}], "formation_energy_with_fermi_level_at_valence_band_top_eV": {"+1": 0.34, "-1": 2.85}, "formation_energy_with_fermi_level_in_mid_gap_eV": 1.13, "growth_for_these_energies": {"favours_the_defect": "most", "chemical_potentials_from_elements_at_0_K_eV": {"H": -0.71}, "in_equilibrium_with": ["H₂ gas at 1000 K and 1 bar"]}}, "ground_state": {"method": "r²SCAN", "program": "our DFT code", "energy_above_hull_meV_per_atom": 6, "magnetic_order": "none"}, "notes_on_the_results": {"notes": ["Aligned by the mean electrostatic potential, HSE06's valence-band top lies 0.30 eV below r²SCAN's, and its conduction-band bottom 0.23 eV above r²SCAN's, whose gap is 1.06 eV with the supercell's settings. Unless it is said below, a deep level stays put while those edges move, so its depth changes by that edge's shift.", "The level (+1/−1) takes more than one electron at once (negative U), and there the charge 0 lies 0.31 eV higher by a hydrogen-like estimate.", "At a charge of +1, it has 2 Se at 1.62 to 1.97 Å. At a charge of −1, it has 2 Ga at 1.69 to 1.79 Å.", "The remaining notes are on the crystal's structure and ground state.", "At its size, the gap in r²SCAN is typically 20 to 40% too narrow, by our tests, and can be under half the real one."]}, "run_times": {"this_property": ["Our DFT code, r²SCAN single point (11 atoms, 32 k-points): 10 s on 4 vCPUs (AMD EPYC).", "Our DFT code, HSE06 single point with band energies (11 atoms, 64 k-points, bands at 4 k-points): 1.8 min on 16 vCPUs (AMD EPYC).", "Our DFT code, r²SCAN single point with band energies (11 atoms, 72 k-points, bands at 4 k-points): 13 s on 4 vCPUs (AMD EPYC).", "Our DFT code, r²SCAN DFPT Γ-point phonons, permittivity and Born charges with their ground state (11 atoms, 100 k-points, 384-point k-mesh for the density and further k-points of its own for the field's response): 87 s on 16 vCPUs (AMD EPYC).", "pydefect, finite-size charge corrections, 17 runs: 2 to 4 s each on 4 vCPUs (AMD EPYC), summing to 42 s.", "Its runs, timed or not, include those on the perfect crystal, and any on an element, but not those behind its hull of competing phases."]}}